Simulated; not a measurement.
{"formula": "SrMgIn6", "space_group": "P4/mmm", "property": "optical response and colour of a metal", "method": {"name": "r²SCAN", "program": "dft", "known_error": "In our tests on 21 metals, its reflectance near 633 nm missed the measured one by 4 percentage points in the median, but by 19 to 28 in copper, TiN and AuAl₂, and in an earlier test by 38 in VN."}, "notes": ["The spectrum is that of independent particles, without local fields or spin–orbit coupling. The free electrons' damping isn't calculated, but taken as 0.1 eV. The transitions between bands are smeared by 0.1 eV, and their lifetimes, which would smooth peaks and dips, are left out.", "A reflectance is a flat surface's at normal incidence, and the colour is that of its mirror reflection in daylight. They and ε are means over polarisations. The film is free-standing and has that mean ε, and the sunlight is AM1.5G. The sphere is far smaller than the wavelength, and a value for a range is a mean over photon energy.", "The lowest plasmon is taken as the first energy at which ε₁ rises through zero with an ε₂ under 2, or under 5 if that zero is sharp. The strongest peak of energy loss can lie far higher. Over 8 eV ε₁ often grazes zero, so the plasmon can be many eV wide, and another zero could have counted. Its energy hasn't been tested against measurement."], "values": {"unscreened_plasma_energy_of_free_electrons_eV": 5.24, "least_unscreened_plasma_energy_over_polarisations_eV": 4.8, "polarisation_of_plasmon_and_onset": "across c", "lowest_plasmon_eV": 10.98, "interband_onset_eV": null, "reflectance_percent": {"450 nm": 70, "550 nm": 70, "633 nm": 69, "650 nm": 69}, "permittivity_at_633_nm": {"ε1": -15, "ε2": 24}, "interband_ε2": {"0.5 eV": 70, "0.75 eV": 55, "1 eV": 42, "1.25 eV": 41, "1.5 eV": 37, "2 eV": 23, "3 eV": 9.9, "5 eV": 2.8}, "plasmonic_quality_−ε1/ε2_at_633_nm": 0.62, "colour_CIELAB": {"L*": 87, "a*": 0, "b*": 0, "C*": 0}, "sunlight_absorbed_by_an_opaque_piece_percent": 29, "daylight_through_a_10_nm_film_percent": 19, "width_of_hyperbolic_range_eV": 0.0, "absorption_of_a_small_sphere_in_water_um2_per_um3": {"400 to 700 nm": 13, "700 to 1350 nm": 3.5}, "mean_interband_ε2_from_800_to_2500_nm": 48}, "structure": {"cell": {"a": 4.645, "c": 10.501}, "sites": [["Sr", "1a", 0, 0, 0], ["Mg", "1b", 0, 0, 0.5], ["In", "2h", 0.5, 0.5, 0.1356], ["In", "4i", 0, 0.5, 0.3144]], "relaxed_in": "r²SCAN", "starting_structure": "a calculated one from the Alexandria database"}, "ground_state": {"method": "r²SCAN", "program": "dft", "energy_above_hull_meV_per_atom": 59, "magnetic_order": "none"}, "notes_on_the_results": {"notes": ["The free electrons' plasma energy is 5.24 eV (5.4 across c and 4.8 along c). The plasmon is given for light polarised across c, where the crystal conducts best. With the transitions between bands, the lowest plasmon lies at 10.98 eV, where that polarisation's ε₁ rises through zero and ε₂, with the free electrons' part, is 0.15.", "For light polarised across c, the ε₂ of the transitions between bands is already over 1 at 0.3 eV, the lowest energy that is looked at, so no onset is given. A clear window, in which it stays under 1 just above the plasmon, is looked for only where the plasmon lies under 5 eV.", "At 633 nm, by axis, ε is −20 + 25i across c and −5.4 + 22i along c. Depending on the polarisation, it reflects 74% across c and 60% along c, a contrast of 14 points.", "The absorption of a small sphere of it in water has no strong, clear peak between 0.5 and 5 eV, but rises to 148 μm² per μm³ by 5 eV. The sphere's plasmon needs ε₁ near −3.5 and a small ε₂."]}, "run_times": {"this_property": ["r²SCAN single point with independent-particle optics (8 atoms, 256 k-points, 128-point k-mesh for the optics, 118 bands, k·p interpolation between the k-points): 2.2 min on 4 vCPUs (Intel Xeon)."]}}